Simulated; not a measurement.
{"formula": "Ba2AuP", "space_group": "R3m", "property": "effective masses", "method": {"name": "r²SCAN+rVV10 without spin–orbit coupling or phonons, as the bare bands' conductivity masses, averaged over each edge's carriers at 300 K", "program": "The DFT code and BoltzTraP2 26.3.1", "known_error": "We have no test on bands as narrow as its holes', whose masses depend strongly on the functional, and whose real carriers often hop as small polarons, while in our tests the electrons' masses of 12 semiconductors were 8% off HSE06's."}, "notes": ["A carrier's mass is the harmonic mean over directions.", "The distance to the next band is the least at one k-point, among the states within 0.1 eV of the edge.", "Spin–orbit coupling on its heavy atoms can change the masses markedly.", "Coordinates of k are in the reciprocal axes of the conventional cell."], "caution": "Some of these results are doubtful; see the notes after them.", "structure": {"cell": {"a": 4.596, "c": 23.549}, "sites": [["Ba", "3a", 0, 0, 0], ["Ba", "3a", 0, 0, 0.1875], ["Au", "3a", 0, 0, 0.4279], ["P", "3a", 0, 0, 0.5932]], "relaxed_in": "r²SCAN+rVV10", "starting_structure": "a calculated one from the Alexandria database"}, "values": {"electron_mass_mₑ": 0.47, "electron_masses_by_direction_mₑ": {"in the ab plane": 0.43, "along c": 0.6}, "electron_density_of_states_mass_mₑ": 0.94, "effective_density_of_conduction_states_at_300_K_per_cm3": 2.3e+19, "conduction_bottom_at": "zone-boundary point k = (0, 0.5, 1)", "distance_to_the_next_conduction_band_eV": 1.13, "hole_mass_mₑ": 5.5, "hole_masses_by_direction_mₑ": {"in the ab plane": 6.2, "along c": 4.5}, "hole_density_of_states_mass_mₑ": 19, "effective_density_of_valence_states_at_300_K_per_cm3": 2e+21, "valence_top_at": "zone-boundary point k = (0.5, 0, 0.5)", "distance_to_the_next_valence_band_eV": 0.0}, "ground_state": {"method": "r²SCAN+rVV10", "program": "dft", "energy_above_hull_meV_per_atom": 102, "magnetic_order": "none"}, "notes_on_the_results": {"notes": ["HSE06 puts the valence top near k = (0.17, 0.17, 1.5), so the holes' masses may differ from these.", "The remaining notes are on the crystal's structure and ground state.", "Another structure of this formula, one built by analogy with a form of Ba₂AuAs, in space group Fm-3m, lies 69 meV per atom below the crystal.", "At its size, the gap in r²SCAN+rVV10 is typically 20 to 40% too narrow, by our tests, and can be under half the real one."]}, "run_times": {"this_property": ["r²SCAN+rVV10 single point with band energies, 2 runs (4 atoms, 196 k-points): 12 s (bands at 48 k-points) and 13 s (bands at 44 k-points) on 4 vCPUs (AMD EPYC).", "r²SCAN+rVV10 single point with band energies, 4 runs (4 atoms, 196 k-points): from 8 s (bands at 282 k-points) to 11 s (bands at 320 k-points) on 16 vCPUs (AMD EPYC), summing to 38 s.", "BoltzTraP2, band interpolation and Boltzmann transport (4 atoms, 4 bands, 595 irreducible k-points): 24 s on 4 vCPUs (AMD EPYC).", "Together these used 13 vCPU-minutes."]}}